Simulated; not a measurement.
{"formula": "Na3HoCl6", "space_group": "P2_1/c", "property": "lattice thermal conductivity", "of": {"temperature_K": 300}, "method": {"name": "the phonons' Boltzmann equation with three-phonon, four-phonon and isotope scattering, and wave-like tunnelling between branches, on forces from r²SCAN+rVV10", "program": "Our DFT code, phono3py 4.13 and FourPhonon 1.3, with our own scripts for the force constants", "known_error": "In our tests near 300 K, some in PBEsol, crystals that were too anharmonic for this method or had imaginary modes came out at 0.3 to 4 times the measured value."}, "notes": ["An element's sites are numbered in the order in which the structure lists them.", "Wavevectors q are in the reciprocal axes of the conventional cell.", "Our tests of these vibrations against measurement had no crystal with a partly filled 4f shell in the core.", "The remaining notes are on the crystal's structure and ground state.", "Ho is calculated as trivalent, with its 4f electrons held in the core, so their moment and levels are left out. Its PAW file is pslibrary's, regenerated with an added f projector that was set by agreement with VASP.", "The gap in r²SCAN+rVV10 is usually too narrow, but the 4f levels that are left out, above all Pr's and Tb's, can really lie inside a wide gap, and make the real one narrower still."], "caution": "Some of these results are doubtful; see the notes after them.", "structure": {"cell": {"a": 6.688, "b": 7.215, "c": 11.913, "beta": 122.94}, "sites": [["Na", "2a", 0, 0, 0], ["Na", "4e", 0.2079, 0.0884, 0.7422], ["Ho", "2d", 0.5, 0, 0.5], ["Cl", "4e", 0.1129, 0.1799, 0.4316], ["Cl", "4e", 0.2529, 0.8074, 0.921], ["Cl", "4e", 0.4052, 0.0614, 0.2583]], "relaxed_in": "r²SCAN+rVV10", "starting_structure": "a measured one from the Crystallography Open Database"}, "values": {"conductivity_W_per_m_K": null}, "ground_state": {"method": "r²SCAN+rVV10", "program": "our DFT code", "energy_above_hull_meV_per_atom": 4, "magnetic_order_without_4f_moments": "none"}, "notes_on_the_results": {"notes": ["The conductivity isn't settled, since at 300 K the calculated widths of its phonons are on average 20.8% of their frequencies, counting none as over 100%, and we trust this perturbation theory only up to 8%. Without four-phonon scattering, whose calculated rates are unsure once they are so high, the mean width would be 12.5%. The fitted force constants give no imaginary phonon.", "The solution itself came to 0.45 W/(m K), as a mean over directions. That and the figures below may be far off, and count as no values. In our tests, crystals that were too anharmonic mostly came out at 0.4 to 0.9 times their measured conductivities, but CuI at 4 times. The force constants were fitted to the forces in 70 randomly displaced supercells, with Born charges found by perturbation theory in our DFT code with r²SCAN.", "By direction, the solution came to 0.41 W/(m K) along a, 0.46 along b and 0.47 along c, and its principal values are 0.41, 0.46 and 0.49. The lowest lies 4° from a.", "The heat capacity is 1.64 MJ/(m³ K). In displacements as large as classical thermal motion's, the cubic forces are 26% of the harmonic ones. The strongest bonds set that figure, which says little of a loosely held atom. Over all the modes, most of which carry little heat, the phonons' widths are on average 20.8% of their frequencies, and would be 12.5% without four-phonon scattering. Four-phonon collisions make 35% of the scattering of those that carry the heat.", "Half of the heat is carried by phonons below 31 cm⁻¹, and nine tenths below 237, in a spectrum that reaches 300. Half is carried by free paths of over 1.6 nm, in modes that hold 0.77% of the heat capacity. Half is carried by phonons that are faster than 1.6 km/s, and half by those that live longer than 0.86 ps. These medians follow whichever modes still carry the heat, so more scattering can raise them.", "By frequency, in steps of 50 cm⁻¹ from zero, the shares of the heat are 61, 11, 10, 4, 6 and 8%. By branch, counted from the lowest at each wavevector, the first 6 carry 22, 21, 12, 3, 2 and 1%, and the other 54 together 39%.", "These are the 8 modes with the largest shares of the heat on this mesh of 315 wavevectors, each with its number of equivalent wavevectors, its frequency, speed and lifetime, and their joint share: branch 1 at q = (0, 0, 1/5), ×2, 11 cm⁻¹, 1.9 km/s, 26 ps, 6.3%; branch 3 at q = (0, 0, 1/5), ×2, 24 cm⁻¹, 3.5 km/s, 6.0 ps, 5.0%; branch 3 at q = (0, 1/7, 0), ×2, 27 cm⁻¹, 3.9 km/s, 3.0 ps, 3.5%; branch 2 at q = (0, 1/7, 1/5), ×4, 21 cm⁻¹, 2.0 km/s, 5.5 ps, 2.6%; branch 2 at q = (0, 0, 1/5), ×2, 13 cm⁻¹, 1.9 km/s, 8.2 ps, 2.0%; branch 2 at q = (1/9, 1/7, −1/5), ×4, 18 cm⁻¹, 1.9 km/s, 4.6 ps, 2.0%; branch 2 at q = (1/9, 0, 0), ×2, 14 cm⁻¹, 2.0 km/s, 7.2 ps, 2.0%; branch 2 at q = (1/9, 1/7, 0), ×4, 19 cm⁻¹, 2.1 km/s, 3.4 ps, 1.9%. The modes nearest Γ also stand for the longer waves that the mesh misses, so their shares, and those of the lowest frequencies, depend on the mesh. The four-phonon rates are sampled at random, so the lifetime and share of a mode that is scattered mostly that way can be far off.", "It would be 22% higher without four-phonon scattering, the same with one isotope of each element, and the same by relaxation times, which treat every collision as resisting the flow. Tunnelling between modes gives 69% of it, or 0.31 W/(m K), which is left out of the shares of the heat above. Our own correction for the longest sound waves, which phono3py's mesh samples poorly, gives 5% of the conductivity. In grains of 100 nm, whose walls scatter every phonon, it is 0.44 W/(m K), or 98% as much. That includes 0.31 W/(m K) of tunnelling, which was calculated again with the walls' scattering added to the modes' widths. Of the heat in those grains, tunnelling aside, half is carried below 34 cm⁻¹ and nine tenths below 242, and the lowest three branches carry 51%. With tunnelling, the conductivity within such a grain is 0.40 W/(m K) along a, 0.45 along b and 0.45 along c. Tunnelling isn't calculated again for the mean values without four-phonon scattering and with one isotope of each element, but is held at 0.31 W/(m K).", "By the fitted force constants, the lowest optical mode at Γ is 23 cm⁻¹, with 59% of its kinetic energy on Cl (34% on Cl1 and 25% on Cl2), 24% on Ho and 17% on Na (14% on Na2); and the lowest mode of the waves that double the cell, at q = (1/2, 1/2, 1/2), is 27 cm⁻¹, with 48% of its kinetic energy on Cl (21% on Cl1 and 21% on Cl2), 27% on Ho and 25% on Na (23% on Na2). Under 40 cm⁻¹ the fit can be off by tens of cm⁻¹, and can hide a weak instability. A mode can be low because its atoms are heavy, so these shares needn't show which atom is held most loosely.", "At 300 K its phonons are strongly damped. Heat then also shifts their frequencies, which is left out, and can change the value by a third or more. The 4f levels of Ho, which scatter phonons and hold heat in a real crystal, are left out.", "A separate calculation of its harmonic spectrum, by frozen waves, found no imaginary mode at its own wavevectors.", "The remaining notes are on the crystal's structure and ground state.", "Its volume ends 5% smaller than in the measured structure from which it began, which is beyond the usual error."]}, "run_times": {"this_property": ["Drawing of randomly displaced supercells: 2 s on 4 vCPUs (AMD EPYC).", "Our DFT code, r²SCAN+rVV10 single point, 74 runs: from 6 s (60 atoms, 2 k-points) to 30 s (100 atoms, 4 k-points) on 16 vCPUs (AMD EPYC), summing to 17 min.", "Our DFT code, r²SCAN DFPT permittivity and Born charges with their ground state (20 atoms, 24 k-points, 96-point k-mesh for the field's response in a reduced basis): 3.6 min on 16 vCPUs (AMD EPYC).", "phono3py and FourPhonon, phonon Boltzmann transport with three-phonon scattering and randomly sampled four-phonon processes, after a fit of force constants to given forces (20 atoms, 315 three-phonon q-points): 5.6 min on 16 vCPUs (Intel Xeon).", "Together these used 7.0 vCPU-hours."]}}